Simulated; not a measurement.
{"material": "Ti₅Sn₃ on GaN(000-1)", "family": "contacts to nitride semiconductors", "design": {"semiconductor": "GaN", "face": "(000-1)", "contact": "Ti5Sn3"}, "name": "Ti₅Sn₃ on GaN(000-1)", "semiconductor": "GaN", "semiconductor_face": "(000-1)", "contact": "Ti5Sn3", "contact_structure": "relaxed from COD 1541129", "contact_space_group": "P6_3/mcm", "spin": "none, so any magnetic order is left out", "terminating_element": null, "segregated_element": null, "method": "Periodic cells of alternating semiconductor and contact, each with two interfaces and its own orientation of the contact, which takes the strain. The learned potential PET-MAD chose each cell's endings and arrangement. Our DFT code then relaxed all but the semiconductor's middle in r²SCAN (PAW, 480 eV). A barrier joins r²SCAN's Fermi level to the bulk's HSE06 band edges through the electrostatic potential in that middle, with spin–orbit coupling in the valence edge. It is the named face's, and the interface energy is the mean of that face's and the opposite one's. The interface energy is against the bulk semiconductor and the strained contact, whose strain energy is the learned potential's, at the chemical potentials given, which are in the middle of any range that is left free, and against the pure element for any added atoms. That with no reservoir has each cell at the potentials that favour it least, of those that the two crystals allow. A relaxation has settled once its forces are under 0.12 eV/Å and the next step promises under 0.03 eV, or once they are under 0.35 eV/Å and two steps have gained under 0.03 eV.", "check_against_measurements": {"summary": "This method failed its comparison with measurements on such contacts. Against published electron barriers of 13 contacts on GaN and AlN, it was 1.16 eV off (root mean square), though studies of n-type and p-type layers differ by more than that among themselves. Within one study, the difference between two contacts was 1.00 eV off, which is worse than the 0.42 eV of predicting none. AlGaN₂, BN, most compounds and interface energies are unchecked. That comparison came before the search was made to favour stoichiometric faces, and a rerun of most of its cases was still worse than predicting none. The calculated gaps of GaN and AlN are 3.15 and 5.61 eV, against a measured 3.43 (Liu et al., MRS Proceedings) and 6.02 (Physical Review B 82, 075208, 2010). So these values are this method's, and aren't known to be a real contact's.", "properties": {}}, "notes": ["with one cell, the barrier is that of the arrangement found, and another search could give a different one", "on this polar face the barrier is rough, as the potential's slope in the semiconductor's middle is followed in a straight line to the face", "every interface is clean and at 0 K; the search lets the outer 3 to 4 Å of each crystal mix, which for a reactive metal can take up most or all of the contact, as that may be only 11 Å thick", "the search is short and can miss the lowest arrangement, and the barriers have no image lowering or band bending", "the k-mesh is shifted to leave out the zone's centre, so states at a band's very edge aren't sampled; a negative barrier means that the Fermi level lies in the band, and its size is rough", "VASP supplied the band edges' small steps from the k-mesh to the true extrema, and the spin–orbit shift", "in choosing the cells, any more or less N than a stoichiometric face has was priced at whichever end of the semiconductor's range of chemical potentials favours it least", "the search could add or remove outer atoms, so the element that meets the contact needn't be the one that usually ends this face"], "caution": "Some of these results are doubtful; see the notes after them.", "electron_barrier_eV": 0.75, "hole_barrier_eV": 2.41, "hse06_band_gap_eV": 3.15, "interface_energy_J_per_m2": 0.1, "interface_energy_with_no_reservoir_J_per_m2": 0.83, "values_are": "means over the cells", "cells_without_a_result": 0, "barrier_standard_error_eV": 0.27, "barrier_standard_error_is": "from the 0.27 eV by which such a contact's cells usually scatter", "chemical_potentials_against_the_elements_eV": {"Ga": -0.65, "N": -0.65, "Ti": -0.36, "Sn": -0.59}, "cells": [{"contact_face": "(0001)", "contact_strains_percent": [4.9, 4.9], "area_angstrom2": 61.6, "formula": "Ga56N63Sn18Ti33", "electron_barrier_eV": 0.75, "hole_barrier_eV": 2.41, "interface_energy_J_per_m2": 0.1, "rough_electron_barrier_at_the_opposite_face_eV": 0.46, "k_mesh": [4, 4, 1], "largest_force_eV_per_angstrom": 0.112, "relaxation_settled": true, "thickest_mixed_layer_angstrom": 0.0, "contact_atoms": 51, "contact_atoms_over_3.6_angstrom_from_the_semiconductors": 33, "structure_from_the_learned_potential": {"lattice_angstrom": [[6.377, 5.523, 0.0], [-7.971, 2.761, 0.0], [5.22, 1.586, 38.369]], "species": ["Ti", "Sn", "Sn", "Sn", "Ti", "Ti", "Sn", "N", "N", "Ti", "Ti", "Ti", "Ti", "Ti", "N", "N", "N", "N", "N", "N", "Ga", "Ga", "Ga", "Ga", "Ga", "Ga", "N", "N", "Ga", "N", "N", "N", "N", "Ga", "Ga", "Ga", "Ga", "Ga", "Ga", "Ga", "N", "N", "N", "N", "N", "N", "N", "Ga", "Ga", "Ga", "Ga", "Ga", "Ga", "Ga", "N", "N", "N", "N", "N", "N", "N", "Ga", "Ga", "Ga", "Ga", "Ga", "Ga", "Ga", "N", "N", "N", "N", "N", "N", "N", "Ga", "Ga", "Ga", "Ga", "Ga", "Ga", "Ga", "N", "N", "N", "N", "N", "N", "N", "Ga", "Ga", "Ga", "Ga", "Ga", "Ga", "Ga", "N", "N", "N", "N", "N", "N", "N", "Ga", "Ga", "Ga", "Ga", "Ga", "Ga", "Ga", "N", "N", "N", "N", "N", "N", "N", "Ga", "Ga", "Ga", "Ga", "Ga", "Ga", "Ga", "N", "N", "N", "N", "N", "N", "N", "Ti", "Ti", "Sn", "Ti", "Ti", "Sn", "Ti", "Sn", "Sn", "Ti", "Sn", "Ti", "Ti", "Ti", "Ti", "Sn", "Sn", "Sn", "Ti", "Ti", "Ti", "Ti", "Ti", "Sn", "Sn", "Sn", "Ti", "Ti", "Ti", "Ti", "Ti", "Sn", "Sn", "Sn", "Ti", "Ti", "Ti", "Ti", "Ti"], "cartesian_positions_angstrom": [[3.715, 3.587, -13.376], [0.648, 0.629, -13.207], [-2.793, 3.876, -13.066], [1.547, 5.51, -12.956], [4.281, 6.393, -12.858], [-1.364, 6.248, -12.641], [1.599, 2.806, -11.242], [-1.71, 6.436, -10.289], [-1.682, 1.004, -10.346], [-4.779, 2.671, -10.916], [-3.344, 5.531, -10.66], [-1.532, 2.941, -10.754], [3.042, 5.506, -10.513], [-1.592, 8.299, -10.573], [-6.276, 3.613, -10.066], [0.032, 3.491, -10.012], [-3.24, 3.668, -10.023], [1.663, 6.637, -9.943], [3.141, 3.701, -9.876], [6.374, 5.501, -7.603], [0.043, 3.668, -8.121], [-6.333, 3.703, -8.101], [1.559, 6.475, -8.04], [-3.206, 3.659, -8.059], [3.18, 3.664, -7.961], [-1.572, 6.384, -8.205], [-1.587, 2.755, -7.487], [-0.013, 5.508, -7.498], [-1.61, 0.94, -8.065], [3.188, 5.542, -7.47], [-3.153, 5.512, -7.479], [1.59, 2.743, -7.415], [-4.79, 2.775, -7.412], [-4.786, 2.767, -5.47], [-3.169, 5.521, -5.497], [-1.59, 2.762, -5.502], [-0.006, 5.519, -5.514], [0.002, -0.01, -5.536], [1.586, 2.754, -5.47], [3.189, 5.532, -5.479], [-6.394, 3.671, -4.882], [3.197, 3.68, -4.892], [-3.182, 3.681, -4.88], [-1.587, 6.449, -4.893], [-1.581, 0.917, -4.898], [-0.007, 3.686, -4.882], [1.588, 6.437, -4.885], [-6.377, 3.682, -2.917], [3.188, 3.682, -2.917], [-3.188, 3.682, -2.917], [-1.594, 6.443, -2.917], [-1.594, 0.92, -2.917], [0.0, 3.682, -2.917], [1.594, 6.443, -2.917], [-4.783, 2.761, -2.277], [-3.188, 5.522, -2.277], [-1.594, 2.761, -2.277], [0.0, 5.522, -2.277], [0.0, 0.0, -2.277], [1.594, 2.761, -2.277], [3.188, 5.522, -2.277], [-4.783, 2.761, -0.32], [-3.188, 5.522, -0.32], [-1.594, 2.761, -0.32], [0.0, 5.522, -0.32], [0.0, 0.0, -0.32], [1.594, 2.761, -0.32], [3.188, 5.522, -0.32], [-6.377, 3.682, 0.32], [3.188, 3.682, 0.32], [-3.188, 3.682, 0.32], [-1.594, 6.443, 0.32], [-1.594, 0.92, 0.32], [0.0, 3.682, 0.32], [1.594, 6.443, 0.32], [-6.377, 3.682, 2.277], [3.188, 3.682, 2.277], [-3.188, 3.682, 2.277], [-1.594, 6.443, 2.277], [-1.594, 0.92, 2.277], [0.0, 3.682, 2.277], [1.594, 6.443, 2.277], [-4.783, 2.761, 2.917], [-3.188, 5.522, 2.917], [-1.594, 2.761, 2.917], [0.0, 5.522, 2.917], [0.0, 0.0, 2.917], [1.594, 2.761, 2.917], [3.188, 5.522, 2.917], [-4.781, 2.763, 4.862], [-3.187, 5.523, 4.865], [-1.595, 2.764, 4.854], [0.001, 5.526, 4.86], [0.002, 0.004, 4.861], [1.594, 2.765, 4.861], [3.189, 5.526, 4.864], [-6.374, 3.685, 5.513], [3.186, 3.684, 5.509], [-3.184, 3.677, 5.518], [-1.591, 6.447, 5.508], [-1.592, 0.929, 5.512], [-0.007, 3.683, 5.511], [1.592, 6.445, 5.516], [-0.015, 3.683, 7.445], [-1.588, 0.94, 7.447], [-6.379, 3.691, 7.45], [-1.588, 6.445, 7.446], [1.592, 6.446, 7.456], [-3.177, 3.675, 7.458], [3.186, 3.683, 7.448], [-3.182, 5.516, 8.069], [3.201, 5.538, 8.081], [1.57, 2.771, 8.096], [-0.005, 0.009, 8.095], [0.003, 5.511, 8.113], [-4.784, 2.77, 8.112], [-1.588, 2.763, 8.176], [-3.168, 5.53, 10.001], [3.21, 5.517, 10.001], [6.368, 5.52, 10.024], [1.552, 2.787, 10.029], [-4.777, 2.78, 10.038], [-0.009, 5.498, 10.053], [-1.582, 2.768, 10.135], [3.188, 3.662, 10.515], [-1.587, 6.447, 10.61], [1.61, 6.434, 10.627], [-6.396, 3.704, 10.656], [-3.185, 3.708, 10.72], [-1.592, 0.908, 10.776], [-0.008, 3.687, 10.867], [1.689, 6.582, 12.561], [-6.18, 3.655, 12.596], [3.04, 3.728, 12.664], [-3.426, 3.616, 12.674], [-1.695, 0.723, 12.736], [-1.266, 6.655, 12.785], [0.013, 3.807, 12.911], [0.169, 1.537, 14.822], [-2.11, 5.035, 15.013], [-2.722, 2.314, 15.067], [2.42, 5.335, 15.042], [-5.018, 4.922, 15.116], [-5.674, 2.179, 15.227], [0.243, 4.001, 16.254], [5.064, 4.928, 16.117], [-1.39, 1.988, 17.594], [-0.665, 6.451, 17.559], [2.81, 3.618, 17.613], [-3.288, 4.188, 17.624], [2.219, 6.737, 17.615], [-6.462, 3.803, 17.484], [0.238, 4.029, 18.918], [5.062, 4.909, 18.865], [2.514, 5.335, 20.19], [0.313, 1.399, 20.18], [-2.069, 5.237, 20.237], [0.476, 7.391, 20.178], [-2.636, 2.403, 20.256], [-4.924, 5.015, 20.227], [0.273, 4.012, 21.508], [5.072, 4.96, 21.562], [-1.358, 1.992, 22.901], [-0.598, 6.507, 22.833], [2.868, 3.625, 22.84], [-3.372, 4.072, 22.755], [2.278, 6.694, 22.727], [-6.37, 3.812, 22.777], [0.304, 4.071, 24.128], [5.116, 4.905, 24.364]]}, "structure_relaxed_in_r2scan": {"lattice_angstrom": [[6.377, 5.523, 0.0], [-7.971, 2.761, 0.0], [5.465, 1.128, 38.474]], "species": ["Ti", "Sn", "Sn", "Sn", "Ti", "Ti", "Sn", "N", "N", "Ti", "Ti", "Ti", "Ti", "Ti", "N", "N", "N", "N", "N", "N", "Ga", "Ga", "Ga", "Ga", "Ga", "Ga", "N", "N", "Ga", "N", "N", "N", "N", "Ga", "Ga", "Ga", "Ga", "Ga", "Ga", "Ga", "N", "N", "N", "N", "N", "N", "N", "Ga", "Ga", "Ga", "Ga", "Ga", "Ga", "Ga", "N", "N", "N", "N", "N", "N", "N", "Ga", "Ga", "Ga", "Ga", "Ga", "Ga", "Ga", "N", "N", "N", "N", "N", "N", "N", "Ga", "Ga", "Ga", "Ga", "Ga", "Ga", "Ga", "N", "N", "N", "N", "N", "N", "N", "Ga", "Ga", "Ga", "Ga", "Ga", "Ga", "Ga", "N", "N", "N", "N", "N", "N", "N", "Ga", "Ga", "Ga", "Ga", "Ga", "Ga", "Ga", "N", "N", "N", "N", "N", "N", "N", "Ga", "Ga", "Ga", "Ga", "Ga", "Ga", "Ga", "N", "N", "N", "N", "N", "N", "N", "Ti", "Ti", "Sn", "Ti", "Ti", "Sn", "Ti", "Sn", "Sn", "Ti", "Sn", "Ti", "Ti", "Ti", "Ti", "Sn", "Sn", "Sn", "Ti", "Ti", "Ti", "Ti", "Ti", "Sn", "Sn", "Sn", "Ti", "Ti", "Ti", "Ti", "Ti", "Sn", "Sn", "Sn", "Ti", "Ti", "Ti", "Ti", "Ti"], "cartesian_positions_angstrom": [[3.313, 3.82, -13.41], [0.074, 0.969, -13.345], [-3.103, 4.039, -13.057], [1.098, 5.743, -12.913], [3.707, 6.631, -13.194], [-1.735, 6.493, -12.806], [1.583, 2.861, -11.236], [-1.788, 6.546, -10.27], [-1.639, 0.999, -9.92], [-4.763, 2.644, -10.922], [-3.371, 5.574, -10.638], [-1.667, 2.802, -10.779], [3.175, 5.619, -10.636], [-1.655, 8.395, -10.661], [-6.319, 3.605, -10.098], [-0.078, 3.449, -10.096], [-3.252, 3.678, -10.002], [1.722, 6.597, -9.968], [3.12, 3.778, -9.908], [6.394, 5.502, -7.51], [0.006, 3.664, -8.191], [-6.354, 3.696, -8.136], [1.578, 6.463, -8.071], [-3.204, 3.667, -8.053], [3.158, 3.7, -8.003], [-1.586, 6.429, -8.225], [-1.589, 2.784, -7.436], [-0.018, 5.51, -7.532], [-1.604, 0.939, -7.998], [3.172, 5.543, -7.403], [-3.174, 5.533, -7.486], [1.572, 2.752, -7.453], [-4.799, 2.774, -7.424], [-4.793, 2.77, -5.486], [-3.179, 5.529, -5.515], [-1.59, 2.776, -5.493], [-0.013, 5.519, -5.546], [0.007, -0.013, -5.528], [1.577, 2.757, -5.503], [3.177, 5.531, -5.467], [-6.391, 3.683, -4.867], [3.186, 3.675, -4.876], [-3.191, 3.689, -4.868], [-1.591, 6.442, -4.88], [-1.585, 0.921, -4.877], [-0.0, 3.695, -4.87], [1.573, 6.445, -4.871], [-6.377, 3.682, -2.917], [3.188, 3.682, -2.917], [-3.188, 3.682, -2.917], [-1.594, 6.443, -2.917], [-1.594, 0.92, -2.917], [0.0, 3.682, -2.917], [1.594, 6.443, -2.917], [-4.783, 2.761, -2.277], [-3.188, 5.522, -2.277], [-1.594, 2.761, -2.277], [0.0, 5.522, -2.277], [0.0, 0.0, -2.277], [1.594, 2.761, -2.277], [3.188, 5.522, -2.277], [-4.783, 2.761, -0.32], [-3.188, 5.522, -0.32], [-1.594, 2.761, -0.32], [0.0, 5.522, -0.32], [0.0, 0.0, -0.32], [1.594, 2.761, -0.32], [3.188, 5.522, -0.32], [-6.377, 3.682, 0.32], [3.188, 3.682, 0.32], [-3.188, 3.682, 0.32], [-1.594, 6.443, 0.32], [-1.594, 0.92, 0.32], [0.0, 3.682, 0.32], [1.594, 6.443, 0.32], [-6.377, 3.682, 2.277], [3.188, 3.682, 2.277], [-3.188, 3.682, 2.277], [-1.594, 6.443, 2.277], [-1.594, 0.92, 2.277], [0.0, 3.682, 2.277], [1.594, 6.443, 2.277], [-4.783, 2.761, 2.917], [-3.188, 5.522, 2.917], [-1.594, 2.761, 2.917], [0.0, 5.522, 2.917], [0.0, 0.0, 2.917], [1.594, 2.761, 2.917], [3.188, 5.522, 2.917], [-4.781, 2.76, 4.871], [-3.187, 5.52, 4.877], [-1.596, 2.76, 4.862], [0.0, 5.523, 4.87], [0.003, 0.001, 4.872], [1.593, 2.761, 4.869], [3.189, 5.524, 4.873], [-6.372, 3.683, 5.508], [3.185, 3.682, 5.504], [-3.184, 3.673, 5.511], [-1.59, 6.445, 5.506], [-1.592, 0.926, 5.508], [-0.006, 3.679, 5.503], [1.593, 6.443, 5.51], [-0.012, 3.678, 7.452], [-1.586, 0.938, 7.46], [-6.374, 3.689, 7.462], [-1.582, 6.441, 7.461], [1.594, 6.444, 7.466], [-3.179, 3.667, 7.467], [3.181, 3.679, 7.458], [-3.185, 5.512, 8.045], [3.202, 5.532, 8.07], [1.571, 2.767, 8.093], [-0.0, 0.009, 8.082], [0.011, 5.504, 8.1], [-4.782, 2.764, 8.11], [-1.586, 2.764, 8.167], [-3.161, 5.53, 9.984], [3.202, 5.511, 10.012], [6.377, 5.511, 10.031], [1.555, 2.786, 10.054], [-4.774, 2.779, 10.073], [-0.005, 5.486, 10.068], [-1.567, 2.775, 10.157], [3.188, 3.659, 10.515], [-1.582, 6.44, 10.56], [1.611, 6.425, 10.628], [-6.392, 3.707, 10.655], [-3.181, 3.723, 10.712], [-1.594, 0.902, 10.733], [0.011, 3.686, 10.88], [1.661, 6.633, 12.558], [-6.255, 3.54, 12.6], [3.335, 3.682, 12.696], [-3.425, 3.59, 12.662], [-1.657, 0.709, 12.692], [-1.364, 6.548, 12.826], [-0.095, 3.806, 12.975], [0.091, 1.452, 14.842], [-2.324, 4.918, 15.148], [-2.801, 2.168, 15.022], [2.221, 5.217, 14.948], [-5.169, 4.907, 15.016], [-5.633, 2.215, 15.347], [0.076, 3.929, 16.28], [4.934, 4.838, 16.111], [-1.586, 1.874, 17.6], [-0.752, 6.402, 17.62], [2.666, 3.435, 17.569], [-3.881, 3.66, 17.66], [2.137, 6.375, 17.586], [-6.75, 3.721, 17.553], [0.052, 3.899, 18.914], [4.865, 4.75, 18.872], [2.29, 5.177, 20.207], [0.092, 1.26, 20.214], [-2.354, 4.995, 20.232], [0.705, 7.642, 20.163], [-2.79, 2.157, 20.256], [-5.204, 4.952, 20.191], [0.037, 3.874, 21.538], [4.886, 4.792, 21.557], [-1.56, 1.882, 22.918], [-0.715, 6.389, 22.789], [2.651, 3.467, 22.786], [-3.851, 3.692, 22.791], [2.174, 6.38, 22.824], [-6.69, 3.713, 22.848], [0.102, 3.922, 24.242], [4.992, 4.809, 24.282]]}}], "notes_on_the_results": {"notes": ["in cell 1 the two interfaces together hold much more N than the semiconductor's formula gives, as the search could add and remove atoms; a real contact with less N to draw on could have another barrier", "the search could add or remove atoms at the chemical potentials given, as if from a reservoir, and the interface energy includes what that gained; had the two crystals been their only source, with pure elements left over, the same cells would give 0.83 J/m², or less if those elements reacted in turn"]}, "run_times": ["structure search with the learned potential PET-MAD (170 atoms): 752 s on 16 vCPUs (AMD EPYC).", "r²SCAN relaxation in our DFT code (170 atoms): 521 s on 16 vCPUs (Intel Xeon).", "r²SCAN single point in our DFT code (170 atoms): 1,253 s on 16 vCPUs (AMD EPYC)."]}